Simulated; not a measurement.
{"formula": "KHSiO3", "space_group": "Cmce", "property": "band gap under pressure", "method": {"name": "r²SCAN, from cells of slightly less and more volume with the shape and atoms relaxed, at 0 K", "program": "dft", "known_error": "In our tests of r²SCAN on nine mostly stiff crystals without moments, the gap's dE/d ln V was on average 1.0 eV from the measured one and its dE/dP 7 meV per GPa, though a soft crystal's error per GPa can be many times that."}, "notes": ["The remaining notes are on the crystal's structure and ground state.", "The gap in r²SCAN is typically 20 to 30% too narrow, by our tests."], "caution": "Some of these results are doubtful; see the notes after them.", "values": {"gap_slope_with_pressure_meV_per_GPa": 98.4, "gap_slope_with_log_volume_eV": -4.57, "least_direct_gap_slope_with_log_volume_eV": -4.07, "hydrostatic_bulk_modulus_GPa": 46.4}, "structure": {"cell": {"a": 11.537, "b": 9.622, "c": 11.221}, "sites": [["K", "8e", 0.25, 0.2378, 0.25], ["K", "8f", 0, 0.1806, 0.5424], ["H", "8c", 0.25, 0.25, 0], ["H", "8f", 0, 0.1659, 0.3092], ["Si", "8d", 0.1976, 0, 0], ["Si", "8f", 0, 0.0161, 0.8152], ["O", "8f", 0, 0.0606, 0.3149], ["O", "8f", 0, 0.1789, 0.8004], ["O", "16g", 0.1131, 0.0469, 0.1122], ["O", "16g", 0.2273, 0.1346, 0.5339]], "relaxed_in": "r²SCAN", "starting_structure": "a measured one from the Crystallography Open Database"}, "ground_state": {"method": "r²SCAN", "program": "dft", "energy_above_hull_meV_per_atom": 0, "band_gap_eV": 5.53, "magnetic_order": "none"}, "notes_on_the_results": {"notes": ["With 2% less and more volume (steps of 0.02 in ln V), and the shape and atoms relaxed, the pressure changes by +0.98 and −0.88 GPa, which is a bulk modulus of 46.4 GPa. Each 1% of volume changes a by 0.35%, b by 0.20% and c by 0.45%.", "The r²SCAN gap changes by +92 meV when squeezed and by −91 meV when stretched, so dE/d ln V is −4.57 eV and dE/dP is 98.4 meV per GPa.", "The least direct gap changes by +81 meV when squeezed and by −82 meV when stretched, so its dE/d ln V is −4.07 eV and its dE/dP is 87.7 meV per GPa.", "Its elastic constants didn't settle whether the structure is mechanically stable, and these results are for it with its symmetry kept."]}, "run_times": {"this_property": ["r²SCAN relaxation in a fixed cell, 6 runs (48 atoms, 72 k-points): from 19 s (2 steps) to 47 s (6 steps) on 16 vCPUs (AMD EPYC), summing to 3.4 min.", "r²SCAN single point with band energies, 3 runs (48 atoms, 16 k-points, bands at 14 k-points): 9 to 13 s each on 16 vCPUs (AMD EPYC), summing to 33 s.", "Together these used 64 vCPU-minutes."]}}